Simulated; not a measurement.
{"material": "Mo₈P₅ on SiGe(001)", "family": "metallic compounds on silicon and germanium", "design": {"semiconductor": "SiGe", "face": "(001)", "contact": "Mo8P5"}, "name": "Mo₈P₅ on SiGe(001)", "semiconductor": "SiGe", "semiconductor_face": "(001)", "contact": "Mo8P5", "contact_structure": "relaxed from COD 1527600", "contact_space_group": "Pm", "spin": "none, so any magnetic order is left out", "terminating_element": null, "segregated_element": null, "method": "Periodic cells of alternating semiconductor and contact, each with two interfaces and its own orientation of the contact, which takes the strain. The learned potential PET-MAD chose each cell's endings and arrangement. Our DFT code then relaxed all but the semiconductor's middle in r²SCAN (PAW, 480 eV). A barrier joins r²SCAN's Fermi level to the bulk's HSE06 band edges through the electrostatic potential in that middle, with spin–orbit coupling in the valence edge. It and the interface energy are means of the cell's two interfaces. The interface energy is against the bulk semiconductor and the strained contact, whose strain energy is the learned potential's, at the chemical potentials given, which are in the middle of any range that is left free, and against the pure element for any added atoms. That with no reservoir has each cell at the potentials that favour it least, of those that the two crystals allow. A relaxation has settled once its forces are under 0.12 eV/Å and the next step promises under 0.03 eV, or once they are under 0.35 eV/Å and two steps have gained under 0.03 eV.", "check_against_measurements": {"summary": "This method failed its comparison with measurements on such contacts. Against published barriers of 12 compound contacts on Si and Ge, half of them sputtered nitrides and most with one reading, it was 0.30 eV off (root mean square). The difference between two contacts was 0.36 eV off, which is worse than the 0.26 eV of predicting none, and had the right sign in only 7 of 18 pairs that differ by 0.2 eV or more. Three of the nitrides, including the worst miss, had an amorphous layer at the interface, which the calculation lacks, but it fails without them too. SiGe and interface energies are unchecked. So these values are this method's, and aren't known to be a real contact's.", "properties": {}}, "notes": ["every interface is clean and at 0 K; the search lets the outer 3 to 4 Å of each crystal mix, which for a reactive metal can take up most or all of the contact, as that may be only 11 Å thick", "the search is short and can miss the lowest arrangement, and the barriers have no image lowering or band bending", "the k-mesh is shifted to leave out the zone's centre, so states at a band's very edge aren't sampled; a negative barrier means that the Fermi level lies in the band, and its size is rough", "VASP supplied the band edges' small steps from the k-mesh to the true extrema, and the spin–orbit shift", "SiGe is an ordered crystal, which stands for the alloy with equal parts"], "caution": "Some of these results are doubtful; see the notes after them.", "electron_barrier_eV": 0.84, "hole_barrier_eV": 0.2, "hse06_band_gap_eV": 1.03, "interface_energy_J_per_m2": 1.2, "interface_energy_with_no_reservoir_J_per_m2": 1.43, "values_are": "means over the cells", "cells_without_a_result": 0, "barrier_standard_error_eV": 0.1, "barrier_standard_error_is": "from the 0.14 eV by which such a contact's cells usually scatter", "chemical_potentials_against_the_elements_eV": {"Si": 0.01, "Ge": 0.01, "Mo": -0.42, "P": -0.68}, "cells": [{"contact_face": "(001)", "contact_strains_percent": [-3.2, -5.2], "area_angstrom2": 76.9, "formula": "Ge45Mo71P48Si45", "electron_barrier_eV": 0.87, "hole_barrier_eV": 0.16, "interface_energy_J_per_m2": 1.21, "rough_electron_barriers_at_the_semiconductors_upper_and_lower_faces_from_the_field_in_its_middle_eV": [0.94, 0.8], "k_mesh": [4, 4, 1], "largest_force_eV_per_angstrom": 0.083, "relaxation_settled": true, "thickest_mixed_layer_angstrom": 0.0, "contact_atoms": 119, "contact_atoms_over_3.6_angstrom_from_the_semiconductors": 90, "structure_from_the_learned_potential": {"lattice_angstrom": [[3.921, 7.841, 0.0], [-7.841, 3.921, 0.0], [-1.932, 5.526, 46.834]], "species": ["Mo", "Mo", "Mo", "Mo", "P", "P", "P", "P", "Mo", "Mo", "Mo", "Mo", "Mo", "Mo", "Mo", "Mo", "P", "P", "P", "P", "Si", "Si", "Si", "Si", "Si", "Ge", "Ge", "Ge", "Ge", "Ge", "Si", "Si", "Si", "Si", "Si", "Ge", "Ge", "Ge", "Ge", "Ge", "Si", "Si", "Si", "Si", "Si", "Ge", "Ge", "Ge", "Ge", "Ge", "Si", "Si", "Si", "Si", "Si", "Ge", "Ge", "Ge", "Ge", "Ge", "Si", "Si", "Si", "Si", "Si", "Ge", "Ge", "Ge", "Ge", "Ge", "Si", "Si", "Si", "Si", "Si", "Ge", "Ge", "Ge", "Ge", "Ge", "Si", "Si", "Si", "Si", "Si", "Ge", "Ge", "Ge", "Ge", "Ge", "Si", "Si", "Si", "Si", "Si", "Ge", "Ge", "Ge", "Ge", "Ge", "Si", "Si", "Si", "Si", "Si", "Ge", "Ge", "Ge", "Ge", "Ge", "P", "P", "P", "P", "Mo", "Mo", "Mo", "Mo", "Mo", "Mo", "Mo", "P", "P", "P", "P", "Mo", "Mo", "Mo", "Mo", "Mo", "Mo", "Mo", "Mo", "P", "P", "P", "P", "P", "P", "P", "P", "Mo", "Mo", "Mo", "Mo", "Mo", "Mo", "Mo", "Mo", "P", "P", "P", "P", "Mo", "Mo", "Mo", "Mo", "Mo", "Mo", "Mo", "Mo", "P", "P", "P", "P", "Mo", "Mo", "Mo", "Mo", "Mo", "Mo", "Mo", "Mo", "P", "P", "P", "P", "Mo", "Mo", "Mo", "Mo", "Mo", "Mo", "Mo", "Mo", "P", "P", "P", "P", "P", "P", "P", "P", "Mo", "Mo", "Mo", "Mo", "Mo", "Mo", "Mo", "Mo", "P", "P", "P", "P", "Mo", "Mo", "Mo", "Mo"], "cartesian_positions_angstrom": [[-2.012, 2.473, -16.114], [-2.976, 5.417, -16.1], [-3.954, 8.344, -16.075], [2.883, 7.38, -16.078], [0.369, 3.203, -14.935], [-0.608, 6.18, -14.916], [-1.654, 9.196, -14.876], [-6.5, 4.192, -14.874], [-5.28, 6.272, -14.473], [1.587, 5.309, -14.468], [-4.256, 3.364, -14.44], [0.57, 8.252, -14.451], [-1.472, 4.193, -13.901], [-3.6, 10.153, -13.857], [-0.583, 1.219, -13.826], [-2.361, 7.255, -13.781], [-3.529, 5.28, -13.194], [-2.634, 2.254, -13.082], [2.055, 7.144, -12.929], [-5.644, 7.784, -12.621], [-0.43, 7.747, -12.004], [0.066, 3.98, -11.865], [-7.119, 3.989, -11.776], [-4.731, 3.914, -11.713], [-3.637, 7.891, -11.659], [-0.059, 9.728, -10.547], [0.012, 2.002, -10.456], [-0.012, 5.918, -10.461], [-3.797, 9.915, -10.37], [-3.96, 5.887, -10.299], [-1.998, 1.928, -9.14], [1.977, 5.948, -9.099], [-1.939, 5.827, -9.028], [-5.93, 5.921, -8.96], [-1.89, 9.794, -8.956], [-1.96, 3.863, -7.666], [1.955, 7.861, -7.664], [1.956, 3.997, -7.643], [-1.964, 7.801, -7.62], [-5.869, 3.934, -7.597], [0.004, 7.836, -6.246], [-3.903, 3.921, -6.238], [-3.929, 7.846, -6.243], [-0.01, 0.004, -6.247], [-0.006, 3.922, -6.254], [-3.921, 1.96, -4.852], [-3.921, 5.881, -4.852], [-3.921, 9.802, -4.852], [0.0, 1.96, -4.852], [0.0, 5.881, -4.852], [1.96, 5.881, -3.465], [-1.96, 1.96, -3.465], [-1.96, 5.881, -3.465], [-1.96, 9.802, -3.465], [-5.881, 5.881, -3.465], [1.96, 7.841, -2.079], [-1.96, 3.921, -2.079], [-1.96, 7.841, -2.079], [-5.881, 3.921, -2.079], [1.96, 3.921, -2.079], [-3.921, 7.841, -0.693], [0.0, 0.0, -0.693], [0.0, 3.921, -0.693], [0.0, 7.841, -0.693], [-3.921, 3.921, -0.693], [-3.921, 9.802, 0.693], [0.0, 1.96, 0.693], [0.0, 5.881, 0.693], [-3.921, 1.96, 0.693], [-3.921, 5.881, 0.693], [-1.96, 5.881, 2.079], [-1.96, 9.802, 2.079], [-5.881, 5.881, 2.079], [1.96, 5.881, 2.079], [-1.96, 1.96, 2.079], [-1.96, 7.841, 3.465], [-5.881, 3.921, 3.465], [1.96, 3.921, 3.465], [1.96, 7.841, 3.465], [-1.96, 3.921, 3.465], [0.0, 3.921, 4.852], [0.0, 7.841, 4.852], [-3.921, 3.921, 4.852], [-3.921, 7.841, 4.852], [0.0, 0.0, 4.852], [0.017, 5.889, 6.239], [-3.937, 1.955, 6.26], [-3.945, 5.883, 6.237], [-3.902, 9.795, 6.25], [0.005, 1.956, 6.241], [-1.968, 5.989, 7.584], [-1.956, 1.943, 7.621], [1.984, 5.841, 7.64], [-5.893, 5.803, 7.663], [-1.969, 9.804, 7.698], [-2.01, 4.008, 8.855], [-5.822, 7.763, 9.016], [2.014, 7.801, 9.014], [-1.943, 7.868, 9.13], [-5.942, 3.88, 9.158], [-0.053, 3.956, 10.195], [-3.871, 3.958, 10.369], [0.111, 7.874, 10.453], [-3.923, 7.796, 10.537], [-3.988, 11.648, 10.647], [-0.816, 2.037, 11.467], [0.323, 5.809, 11.695], [-3.355, 2.061, 11.727], [-3.897, 5.816, 11.917], [-4.44, 9.605, 12.075], [-1.685, 5.466, 12.809], [-6.566, 3.833, 13.168], [0.331, 2.882, 13.318], [-1.393, 8.647, 13.776], [1.47, 4.907, 14.013], [-4.42, 2.874, 14.056], [-5.432, 5.784, 14.103], [-3.354, 9.86, 14.587], [-2.422, 6.861, 14.642], [-1.354, 3.952, 14.668], [-0.316, 0.994, 14.696], [2.115, 6.916, 15.008], [-2.569, 1.82, 15.045], [-4.569, 7.792, 15.049], [-3.566, 4.792, 15.157], [-1.032, 8.992, 16.253], [0.018, 5.974, 16.3], [-5.914, 4.083, 16.345], [0.968, 3.08, 16.329], [1.586, 8.21, 16.955], [-3.297, 3.238, 16.908], [-4.297, 6.242, 16.913], [2.556, 5.294, 16.861], [-2.06, 6.958, 17.006], [-3.072, 9.917, 17.001], [-0.133, 1.094, 17.049], [-1.1, 4.019, 17.044], [1.611, 6.568, 18.849], [-3.294, 1.664, 18.89], [-4.275, 4.601, 18.831], [-5.258, 7.562, 18.819], [-0.481, 7.504, 18.9], [-1.457, 10.44, 18.897], [-6.354, 5.55, 18.916], [0.503, 4.576, 18.894], [-2.113, 5.324, 18.892], [-3.094, 8.274, 18.875], [-4.065, 11.206, 18.894], [-1.126, 2.389, 18.916], [-2.118, 6.967, 20.765], [-3.093, 9.897, 20.769], [-0.15, 1.076, 20.781], [-1.134, 4.027, 20.777], [1.551, 8.183, 20.873], [-3.351, 3.284, 20.867], [-4.332, 6.223, 20.857], [2.53, 5.245, 20.857], [-0.075, 6.017, 21.479], [-1.051, 8.95, 21.485], [-5.951, 4.044, 21.482], [0.907, 3.071, 21.485], [2.285, 6.79, 22.635], [-2.616, 1.896, 22.638], [-3.599, 4.838, 22.631], [-4.579, 7.773, 22.626], [-0.466, 0.976, 23.216], [-1.447, 3.92, 23.216], [-2.426, 6.861, 23.212], [-3.406, 9.798, 23.212], [0.511, 7.838, 23.79], [-4.39, 2.939, 23.792], [-5.371, 5.878, 23.791], [1.492, 4.896, 23.792], [-0.658, 5.815, 24.374], [-1.638, 8.756, 24.376], [-6.539, 3.852, 24.379], [0.322, 2.872, 24.376], [2.872, 6.992, 25.54], [-2.03, 2.093, 25.542], [-3.009, 5.031, 25.541], [-3.989, 7.971, 25.54], [0.574, 1.325, 26.151], [-0.405, 4.265, 26.146], [-1.385, 7.206, 26.145], [-2.367, 10.145, 26.15], [0.831, 7.941, 26.229], [-4.074, 3.042, 26.232], [-5.053, 5.983, 26.23], [1.81, 5.001, 26.23], [-3.284, 11.476, 28.182], [-0.343, 2.651, 28.168], [-1.324, 5.589, 28.15], [-2.303, 8.524, 28.175], [2.474, 8.49, 28.107], [-2.428, 3.587, 28.108], [-3.41, 6.528, 28.101], [-4.384, 9.472, 28.108], [0.84, 6.309, 28.104], [-0.142, 9.246, 28.101], [-5.044, 4.353, 28.108], [-6.024, 7.296, 28.108], [0.877, 7.964, 29.969], [-4.019, 3.054, 29.969], [-5.013, 5.999, 29.975], [1.855, 5.025, 29.978], [0.609, 1.36, 30.13], [-0.362, 4.29, 30.112], [-1.334, 7.19, 30.115], [-2.314, 10.155, 30.106]]}, "structure_relaxed_in_r2scan": {"lattice_angstrom": [[3.921, 7.841, 0.0], [-7.841, 3.921, 0.0], [-1.94, 5.544, 46.807]], "species": ["Mo", "Mo", "Mo", "Mo", "P", "P", "P", "P", "Mo", "Mo", "Mo", "Mo", "Mo", "Mo", "Mo", "Mo", "P", "P", "P", "P", "Si", "Si", "Si", "Si", "Si", "Ge", "Ge", "Ge", "Ge", "Ge", "Si", "Si", "Si", "Si", "Si", "Ge", "Ge", "Ge", "Ge", "Ge", "Si", "Si", "Si", "Si", "Si", "Ge", "Ge", "Ge", "Ge", "Ge", "Si", "Si", "Si", "Si", "Si", "Ge", "Ge", "Ge", "Ge", "Ge", "Si", "Si", "Si", "Si", "Si", "Ge", "Ge", "Ge", "Ge", "Ge", "Si", "Si", "Si", "Si", "Si", "Ge", "Ge", "Ge", "Ge", "Ge", "Si", "Si", "Si", "Si", "Si", "Ge", "Ge", "Ge", "Ge", "Ge", "Si", "Si", "Si", "Si", "Si", "Ge", "Ge", "Ge", "Ge", "Ge", "Si", "Si", "Si", "Si", "Si", "Ge", "Ge", "Ge", "Ge", "Ge", "P", "P", "P", "P", "Mo", "Mo", "Mo", "Mo", "Mo", "Mo", "Mo", "P", "P", "P", "P", "Mo", "Mo", "Mo", "Mo", "Mo", "Mo", "Mo", "Mo", "P", "P", "P", "P", "P", "P", "P", "P", "Mo", "Mo", "Mo", "Mo", "Mo", "Mo", "Mo", "Mo", "P", "P", "P", "P", "Mo", "Mo", "Mo", "Mo", "Mo", "Mo", "Mo", "Mo", "P", "P", "P", "P", "Mo", "Mo", "Mo", "Mo", "Mo", "Mo", "Mo", "Mo", "P", "P", "P", "P", "Mo", "Mo", "Mo", "Mo", "Mo", "Mo", "Mo", "Mo", "P", "P", "P", "P", "P", "P", "P", "P", "Mo", "Mo", "Mo", "Mo", "Mo", "Mo", "Mo", "Mo", "P", "P", "P", "P", "Mo", "Mo", "Mo", "Mo"], "cartesian_positions_angstrom": [[-2.038, 2.434, -16.111], [-2.993, 5.394, -16.058], [-3.963, 8.322, -16.069], [2.869, 7.345, -16.049], [0.385, 3.194, -14.9], [-0.573, 6.157, -14.866], [-1.619, 9.188, -14.828], [-6.479, 4.221, -14.835], [-5.265, 6.277, -14.441], [1.599, 5.3, -14.431], [-4.252, 3.356, -14.369], [0.591, 8.229, -14.4], [-1.469, 4.156, -13.892], [-3.558, 10.182, -13.86], [-0.577, 1.214, -13.801], [-2.354, 7.258, -13.759], [-3.521, 5.272, -13.171], [-2.616, 2.23, -12.969], [2.076, 7.098, -12.843], [-5.675, 7.739, -12.583], [-0.46, 7.78, -11.974], [0.021, 4.009, -11.839], [-7.108, 4.0, -11.766], [-4.749, 3.91, -11.678], [-3.647, 7.924, -11.673], [-0.071, 9.733, -10.505], [-0.002, 2.016, -10.446], [-0.012, 5.946, -10.445], [-3.801, 9.927, -10.36], [-3.945, 5.933, -10.299], [-1.998, 1.917, -9.109], [1.97, 5.953, -9.083], [-1.934, 5.826, -9.007], [-5.926, 5.921, -8.967], [-1.916, 9.798, -8.923], [-1.956, 3.864, -7.654], [1.958, 7.855, -7.641], [1.96, 3.993, -7.644], [-1.971, 7.8, -7.609], [-5.872, 3.942, -7.592], [0.002, 7.835, -6.24], [-3.904, 3.922, -6.235], [-3.932, 7.844, -6.237], [-0.007, 0.004, -6.238], [-0.001, 3.92, -6.25], [-3.921, 1.96, -4.852], [-3.921, 5.881, -4.852], [-3.921, 9.802, -4.852], [0.0, 1.96, -4.852], [0.0, 5.881, -4.852], [1.96, 5.881, -3.465], [-1.96, 1.96, -3.465], [-1.96, 5.881, -3.465], [-1.96, 9.802, -3.465], [-5.881, 5.881, -3.465], [1.96, 7.841, -2.079], [-1.96, 3.921, -2.079], [-1.96, 7.841, -2.079], [-5.881, 3.921, -2.079], [1.96, 3.921, -2.079], [-3.921, 7.841, -0.693], [0.0, 0.0, -0.693], [0.0, 3.921, -0.693], [0.0, 7.841, -0.693], [-3.921, 3.921, -0.693], [-3.921, 9.802, 0.693], [0.0, 1.96, 0.693], [0.0, 5.881, 0.693], [-3.921, 1.96, 0.693], [-3.921, 5.881, 0.693], [-1.96, 5.881, 2.079], [-1.96, 9.802, 2.079], [-5.881, 5.881, 2.079], [1.96, 5.881, 2.079], [-1.96, 1.96, 2.079], [-1.96, 7.841, 3.465], [-5.881, 3.921, 3.465], [1.96, 3.921, 3.465], [1.96, 7.841, 3.465], [-1.96, 3.921, 3.465], [0.0, 3.921, 4.852], [0.0, 7.841, 4.852], [-3.921, 3.921, 4.852], [-3.921, 7.841, 4.852], [0.0, 0.0, 4.852], [0.013, 5.887, 6.233], [-3.937, 1.957, 6.254], [-3.94, 5.882, 6.235], [-3.903, 9.795, 6.251], [0.005, 1.96, 6.238], [-1.966, 5.984, 7.584], [-1.96, 1.95, 7.611], [1.975, 5.839, 7.624], [-5.89, 5.809, 7.651], [-1.962, 9.8, 7.69], [-2.007, 4.009, 8.866], [-5.819, 7.765, 8.999], [2.009, 7.804, 8.986], [-1.928, 7.866, 9.12], [-5.94, 3.884, 9.147], [-0.041, 3.954, 10.193], [-3.875, 3.958, 10.378], [0.121, 7.887, 10.443], [-3.912, 7.811, 10.51], [-3.998, 11.641, 10.621], [-0.793, 2.023, 11.448], [0.339, 5.816, 11.687], [-3.312, 2.059, 11.739], [-3.926, 5.853, 11.916], [-4.442, 9.611, 12.038], [-1.684, 5.442, 12.761], [-6.528, 3.823, 13.09], [0.355, 2.899, 13.3], [-1.375, 8.664, 13.763], [1.518, 4.925, 13.937], [-4.395, 2.907, 14.036], [-5.4, 5.756, 14.088], [-3.341, 9.87, 14.546], [-2.406, 6.852, 14.598], [-1.318, 3.972, 14.646], [-0.293, 1.017, 14.619], [2.119, 6.936, 14.937], [-2.523, 1.875, 15.038], [-4.539, 7.8, 15.008], [-3.53, 4.805, 15.144], [-1.04, 8.987, 16.246], [0.004, 5.984, 16.277], [-5.942, 4.062, 16.34], [0.961, 3.067, 16.298], [1.576, 8.205, 16.909], [-3.305, 3.253, 16.901], [-4.288, 6.252, 16.905], [2.548, 5.289, 16.833], [-2.068, 6.961, 16.969], [-3.094, 9.915, 16.948], [-0.153, 1.098, 16.987], [-1.1, 4.02, 17.02], [1.607, 6.575, 18.815], [-3.298, 1.653, 18.851], [-4.287, 4.611, 18.804], [-5.264, 7.571, 18.786], [-0.482, 7.502, 18.882], [-1.455, 10.448, 18.857], [-6.356, 5.56, 18.872], [0.505, 4.588, 18.853], [-2.133, 5.323, 18.872], [-3.107, 8.272, 18.861], [-4.076, 11.205, 18.859], [-1.143, 2.393, 18.9], [-2.12, 6.969, 20.753], [-3.092, 9.902, 20.746], [-0.149, 1.072, 20.76], [-1.136, 4.03, 20.756], [1.549, 8.182, 20.831], [-3.354, 3.284, 20.826], [-4.336, 6.224, 20.821], [2.527, 5.244, 20.822], [-0.071, 6.017, 21.418], [-1.046, 8.945, 21.421], [-5.95, 4.05, 21.432], [0.908, 3.064, 21.423], [2.291, 6.795, 22.607], [-2.61, 1.899, 22.608], [-3.59, 4.841, 22.603], [-4.572, 7.779, 22.602], [-0.446, 0.983, 23.188], [-1.426, 3.926, 23.183], [-2.404, 6.869, 23.187], [-3.382, 9.808, 23.182], [0.534, 7.846, 23.807], [-4.369, 2.949, 23.804], [-5.345, 5.888, 23.807], [1.517, 4.903, 23.808], [-0.649, 5.816, 24.386], [-1.63, 8.76, 24.389], [-6.534, 3.857, 24.393], [0.329, 2.876, 24.388], [2.866, 6.994, 25.574], [-2.033, 2.092, 25.578], [-3.01, 5.025, 25.574], [-3.991, 7.974, 25.564], [0.571, 1.326, 26.168], [-0.411, 4.264, 26.167], [-1.393, 7.203, 26.162], [-2.375, 10.141, 26.17], [0.823, 7.942, 26.23], [-4.079, 3.043, 26.231], [-5.056, 5.988, 26.236], [1.81, 4.998, 26.236], [-3.293, 11.484, 28.202], [-0.346, 2.658, 28.205], [-1.33, 5.585, 28.173], [-2.312, 8.523, 28.193], [2.474, 8.503, 28.109], [-2.426, 3.587, 28.108], [-3.407, 6.528, 28.103], [-4.385, 9.476, 28.121], [0.828, 6.309, 28.113], [-0.156, 9.244, 28.116], [-5.054, 4.352, 28.121], [-6.034, 7.291, 28.136], [0.87, 7.962, 29.983], [-4.033, 3.048, 29.993], [-5.026, 5.983, 29.996], [1.836, 5.034, 30.013], [0.617, 1.354, 30.127], [-0.357, 4.297, 30.126], [-1.334, 7.205, 30.105], [-2.309, 10.16, 30.095]]}}, {"contact_face": "(001)", "contact_strains_percent": [-3.2, -5.2], "area_angstrom2": 76.9, "formula": "Ge40Mo47P32Si45", "electron_barrier_eV": 0.8, "hole_barrier_eV": 0.23, "interface_energy_J_per_m2": 1.19, "k_mesh": [4, 4, 1], "largest_force_eV_per_angstrom": 0.04, "relaxation_settled": true, "thickest_mixed_layer_angstrom": 0.0, "contact_atoms": 79, "contact_atoms_over_3.6_angstrom_from_the_semiconductors": 51, "structure_from_the_learned_potential": {"lattice_angstrom": [[3.921, 7.841, 0.0], [-7.841, 3.921, 0.0], [-1.317, 0.098, 38.12]], "species": ["Mo", "Mo", "Mo", "Mo", "Mo", "Mo", "Mo", "Mo", "P", "P", "P", "P", "Mo", "Mo", "Mo", "Mo", "Mo", "Mo", "P", "P", "P", "P", "Mo", "Si", "Si", "Si", "Si", "Si", "Ge", "Ge", "Ge", "Ge", "Ge", "Si", "Si", "Si", "Si", "Si", "Ge", "Ge", "Ge", "Ge", "Ge", "Si", "Si", "Si", "Si", "Si", "Ge", "Ge", "Ge", "Ge", "Ge", "Si", "Si", "Si", "Si", "Si", "Ge", "Ge", "Ge", "Ge", "Ge", "Si", "Si", "Si", "Si", "Si", "Ge", "Ge", "Ge", "Ge", "Ge", "Si", "Si", "Si", "Si", "Si", "Ge", "Ge", "Ge", "Ge", "Ge", "Si", "Si", "Si", "Si", "Si", "Ge", "Ge", "Ge", "Ge", "Ge", "Si", "Si", "Si", "Si", "Si", "Ge", "Ge", "Ge", "Ge", "Ge", "Si", "Si", "Si", "Si", "Si", "P", "P", "P", "P", "Mo", "Mo", "Mo", "Mo", "Mo", "Mo", "Mo", "Mo", "P", "P", "P", "P", "Mo", "Mo", "Mo", "Mo", "Mo", "Mo", "Mo", "Mo", "P", "P", "P", "P", "P", "P", "P", "P", "Mo", "Mo", "Mo", "Mo", "Mo", "Mo", "Mo", "Mo", "P", "P", "P", "P", "Mo", "Mo", "Mo", "Mo", "Mo", "Mo", "Mo", "Mo", "P", "P", "P", "P"], "cartesian_positions_angstrom": [[-3.953, 9.24, -16.561], [0.982, 4.393, -16.542], [-1.965, 3.398, -16.534], [-1.046, 10.227, -16.503], [-5.891, 5.233, -15.923], [-2.914, 6.213, -15.912], [2.961, 8.137, -15.891], [0.035, 7.196, -15.88], [-3.876, 4.086, -15.301], [-0.858, 5.099, -15.213], [-2.99, 10.846, -15.106], [2.132, 6.027, -15.052], [-3.03, 1.742, -14.329], [-0.161, 2.784, -14.309], [-5.009, 7.69, -14.289], [-2.113, 8.628, -14.218], [-2.343, 4.324, -13.542], [-5.3, 3.5, -13.493], [-1.061, 0.74, -13.496], [-6.031, 5.753, -13.495], [-3.024, 6.611, -13.459], [-0.106, 7.578, -13.46], [0.601, 5.34, -13.313], [-0.611, 9.38, -12.256], [-4.192, 8.004, -11.971], [-7.428, 3.88, -11.926], [-0.575, 3.548, -11.914], [-3.799, 4.06, -11.523], [0.049, 5.747, -10.746], [-3.936, 9.856, -10.483], [-3.976, 6.118, -10.375], [0.024, 1.813, -10.38], [-3.881, 2.126, -10.101], [-1.886, 5.935, -9.202], [1.908, 5.853, -9.137], [-5.894, 5.944, -8.972], [-2.033, 9.828, -8.969], [-1.87, 1.855, -8.924], [-1.924, 3.956, -7.706], [-1.935, 7.818, -7.661], [1.945, 3.972, -7.62], [1.942, 7.739, -7.604], [-5.903, 3.957, -7.598], [-0.011, 7.834, -6.231], [-3.895, 3.929, -6.27], [-3.909, 7.836, -6.26], [-0.015, -0.009, -6.224], [-0.012, 3.941, -6.245], [-3.921, 1.96, -4.852], [-3.921, 5.881, -4.852], [-3.921, 9.802, -4.852], [0.0, 1.96, -4.852], [0.0, 5.881, -4.852], [1.96, 5.881, -3.465], [-1.96, 1.96, -3.465], [-1.96, 5.881, -3.465], [-1.96, 9.802, -3.465], [-5.881, 5.881, -3.465], [1.96, 7.841, -2.079], [-1.96, 3.921, -2.079], [-1.96, 7.841, -2.079], [-5.881, 3.921, -2.079], [1.96, 3.921, -2.079], [-3.921, 7.841, -0.693], [0.0, 0.0, -0.693], [0.0, 3.921, -0.693], [0.0, 7.841, -0.693], [-3.921, 3.921, -0.693], [-3.921, 9.802, 0.693], [0.0, 1.96, 0.693], [0.0, 5.881, 0.693], [-3.921, 1.96, 0.693], [-3.921, 5.881, 0.693], [-1.96, 5.881, 2.079], [-1.96, 9.802, 2.079], [-5.881, 5.881, 2.079], [1.96, 5.881, 2.079], [-1.96, 1.96, 2.079], [-1.96, 7.841, 3.465], [-5.881, 3.921, 3.465], [1.96, 3.921, 3.465], [1.96, 7.841, 3.465], [-1.96, 3.921, 3.465], [0.0, 3.921, 4.852], [0.0, 7.841, 4.852], [-3.921, 3.921, 4.852], [-3.921, 7.841, 4.852], [0.0, 0.0, 4.852], [-0.016, 5.876, 6.265], [-3.932, 1.966, 6.214], [-3.857, 5.879, 6.265], [-3.994, 9.799, 6.248], [0.047, 1.958, 6.231], [-1.948, 2.025, 7.561], [-2.001, 9.747, 7.57], [-5.818, 5.9, 7.633], [1.896, 5.892, 7.702], [-1.921, 5.838, 7.744], [-5.882, 3.878, 8.907], [1.854, 7.959, 8.973], [1.922, 3.904, 9.068], [-2.0, 7.846, 9.062], [-1.885, 3.851, 9.153], [-0.046, 0.28, 10.267], [-3.911, 3.1, 10.318], [-0.062, 8.552, 10.378], [-3.978, 7.9, 10.468], [0.092, 3.455, 10.604], [-3.847, 10.029, 11.219], [0.718, 5.992, 11.54], [-2.242, 5.208, 11.682], [-5.273, 4.316, 11.801], [-1.209, 7.254, 12.442], [0.595, 1.557, 12.391], [1.61, 8.17, 12.475], [-4.18, 6.365, 12.508], [-3.353, 3.579, 13.038], [-0.393, 4.489, 13.048], [2.548, 5.499, 13.069], [-2.338, 10.398, 13.075], [-0.27, 9.184, 13.489], [-1.347, 2.269, 13.487], [-6.168, 7.231, 13.525], [-3.192, 8.207, 13.547], [3.428, 7.814, 14.679], [0.475, 6.808, 14.692], [-5.404, 4.872, 14.708], [-2.46, 5.834, 14.726], [-4.619, 7.463, 15.338], [0.253, 2.544, 15.309], [-1.655, 8.444, 15.332], [-2.679, 1.576, 15.332], [-3.413, 3.789, 15.453], [-2.431, 10.655, 15.465], [-0.463, 4.761, 15.455], [2.485, 5.758, 15.463], [-2.992, 7.475, 17.296], [-5.945, 6.494, 17.28], [-0.057, 8.455, 17.32], [-1.04, 1.595, 17.295], [-3.943, 5.393, 17.316], [-6.882, 4.412, 17.321], [-0.998, 6.371, 17.323], [1.944, 7.352, 17.317], [-1.762, 3.755, 17.32], [-4.7, 2.776, 17.33], [1.179, 4.733, 17.321], [-3.71, 9.636, 17.334], [-3.4, 3.772, 19.183], [-2.416, 10.626, 19.202], [-0.457, 4.746, 19.183], [2.488, 5.717, 19.174], [-4.617, 7.418, 19.301], [0.283, 2.529, 19.298], [-1.675, 8.413, 19.32], [-2.659, 1.552, 19.314], [-2.444, 5.822, 19.899], [-5.39, 4.834, 19.919], [0.507, 6.801, 19.88], [3.43, 7.775, 19.888], [-3.222, 8.14, 21.105], [-6.17, 7.158, 21.1], [-0.283, 9.137, 21.112], [-1.26, 2.278, 21.096]]}, "structure_relaxed_in_r2scan": {"lattice_angstrom": [[3.921, 7.841, 0.0], [-7.841, 3.921, 0.0], [-1.277, 0.033, 38.079]], "species": ["Mo", "Mo", "Mo", "Mo", "Mo", "Mo", "Mo", "Mo", "P", "P", "P", "P", "Mo", "Mo", "Mo", "Mo", "Mo", "Mo", "P", "P", "P", "P", "Mo", "Si", "Si", "Si", "Si", "Si", "Ge", "Ge", "Ge", "Ge", "Ge", "Si", "Si", "Si", "Si", "Si", "Ge", "Ge", "Ge", "Ge", "Ge", "Si", "Si", "Si", "Si", "Si", "Ge", "Ge", "Ge", "Ge", "Ge", "Si", "Si", "Si", "Si", "Si", "Ge", "Ge", "Ge", "Ge", "Ge", "Si", "Si", "Si", "Si", "Si", "Ge", "Ge", "Ge", "Ge", "Ge", "Si", "Si", "Si", "Si", "Si", "Ge", "Ge", "Ge", "Ge", "Ge", "Si", "Si", "Si", "Si", "Si", "Ge", "Ge", "Ge", "Ge", "Ge", "Si", "Si", "Si", "Si", "Si", "Ge", "Ge", "Ge", "Ge", "Ge", "Si", "Si", "Si", "Si", "Si", "P", "P", "P", "P", "Mo", "Mo", "Mo", "Mo", "Mo", "Mo", "Mo", "Mo", "P", "P", "P", "P", "Mo", "Mo", "Mo", "Mo", "Mo", "Mo", "Mo", "Mo", "P", "P", "P", "P", "P", "P", "P", "P", "Mo", "Mo", "Mo", "Mo", "Mo", "Mo", "Mo", "Mo", "P", "P", "P", "P", "Mo", "Mo", "Mo", "Mo", "Mo", "Mo", "Mo", "Mo", "P", "P", "P", "P"], "cartesian_positions_angstrom": [[-3.967, 9.296, -16.522], [0.964, 4.443, -16.498], [-2.003, 3.471, -16.516], [-1.067, 10.316, -16.496], [-5.936, 5.34, -15.866], [-2.96, 6.331, -15.845], [2.928, 8.211, -15.862], [0.009, 7.262, -15.839], [-3.921, 4.184, -15.281], [-0.898, 5.165, -15.176], [-3.0, 10.935, -15.103], [2.127, 6.096, -14.967], [-3.077, 1.768, -14.296], [-0.189, 2.823, -14.27], [-5.016, 7.741, -14.258], [-2.091, 8.666, -14.204], [-2.388, 4.352, -13.538], [-5.327, 3.519, -13.492], [-1.089, 0.771, -13.472], [-6.035, 5.786, -13.475], [-2.977, 6.65, -13.411], [-0.136, 7.582, -13.415], [0.558, 5.362, -13.306], [-0.607, 9.439, -12.227], [-4.261, 7.954, -11.917], [-7.418, 3.868, -11.911], [-0.635, 3.566, -11.905], [-3.786, 4.029, -11.501], [0.101, 5.729, -10.724], [-3.911, 9.84, -10.463], [-3.983, 6.072, -10.335], [0.014, 1.824, -10.384], [-3.886, 2.109, -10.056], [-1.873, 5.926, -9.191], [1.945, 5.854, -9.104], [-5.913, 5.945, -8.948], [-2.031, 9.82, -8.932], [-1.861, 1.845, -8.909], [-1.925, 3.951, -7.702], [-1.931, 7.806, -7.646], [1.946, 3.969, -7.599], [1.948, 7.742, -7.582], [-5.916, 3.955, -7.587], [-0.008, 7.833, -6.223], [-3.901, 3.927, -6.27], [-3.907, 7.83, -6.253], [-0.015, -0.009, -6.21], [-0.013, 3.942, -6.238], [-3.921, 1.96, -4.852], [-3.921, 5.881, -4.852], [-3.921, 9.802, -4.852], [0.0, 1.96, -4.852], [0.0, 5.881, -4.852], [1.96, 5.881, -3.465], [-1.96, 1.96, -3.465], [-1.96, 5.881, -3.465], [-1.96, 9.802, -3.465], [-5.881, 5.881, -3.465], [1.96, 7.841, -2.079], [-1.96, 3.921, -2.079], [-1.96, 7.841, -2.079], [-5.881, 3.921, -2.079], [1.96, 3.921, -2.079], [-3.921, 7.841, -0.693], [0.0, 0.0, -0.693], [0.0, 3.921, -0.693], [0.0, 7.841, -0.693], [-3.921, 3.921, -0.693], [-3.921, 9.802, 0.693], [0.0, 1.96, 0.693], [0.0, 5.881, 0.693], [-3.921, 1.96, 0.693], [-3.921, 5.881, 0.693], [-1.96, 5.881, 2.079], [-1.96, 9.802, 2.079], [-5.881, 5.881, 2.079], [1.96, 5.881, 2.079], [-1.96, 1.96, 2.079], [-1.96, 7.841, 3.465], [-5.881, 3.921, 3.465], [1.96, 3.921, 3.465], [1.96, 7.841, 3.465], [-1.96, 3.921, 3.465], [0.0, 3.921, 4.852], [0.0, 7.841, 4.852], [-3.921, 3.921, 4.852], [-3.921, 7.841, 4.852], [0.0, 0.0, 4.852], [-0.013, 5.881, 6.246], [-3.94, 1.965, 6.212], [-3.862, 5.884, 6.254], [-3.989, 9.803, 6.247], [0.045, 1.954, 6.223], [-1.952, 2.005, 7.533], [-2.002, 9.757, 7.577], [-5.819, 5.909, 7.614], [1.892, 5.889, 7.684], [-1.916, 5.846, 7.709], [-5.926, 3.898, 8.909], [1.841, 7.958, 8.96], [1.897, 3.91, 9.049], [-2.012, 7.838, 9.051], [-1.889, 3.854, 9.105], [-0.079, 0.276, 10.276], [-3.899, 3.094, 10.285], [-0.072, 8.574, 10.363], [-4.006, 7.861, 10.438], [0.06, 3.464, 10.572], [-3.814, 10.007, 11.18], [0.748, 6.008, 11.441], [-2.225, 5.232, 11.565], [-5.273, 4.33, 11.775], [-1.21, 7.268, 12.402], [0.584, 1.576, 12.356], [1.575, 8.216, 12.464], [-4.154, 6.379, 12.491], [-3.354, 3.59, 12.96], [-0.385, 4.517, 12.997], [2.542, 5.526, 13.028], [-2.36, 10.426, 13.042], [-0.304, 9.211, 13.443], [-1.343, 2.308, 13.436], [-6.154, 7.275, 13.472], [-3.193, 8.232, 13.505], [3.437, 7.803, 14.655], [0.49, 6.792, 14.643], [-5.385, 4.853, 14.647], [-2.43, 5.804, 14.709], [-4.613, 7.474, 15.316], [0.274, 2.558, 15.284], [-1.662, 8.45, 15.307], [-2.672, 1.585, 15.283], [-3.413, 3.778, 15.396], [-2.414, 10.659, 15.428], [-0.434, 4.757, 15.413], [2.496, 5.754, 15.414], [-2.976, 7.468, 17.235], [-5.933, 6.486, 17.223], [-0.041, 8.447, 17.253], [-1.034, 1.592, 17.214], [-3.927, 5.394, 17.288], [-6.878, 4.412, 17.296], [-0.983, 6.374, 17.306], [1.961, 7.356, 17.304], [-1.745, 3.745, 17.26], [-4.687, 2.765, 17.297], [1.198, 4.727, 17.283], [-3.698, 9.621, 17.293], [-3.367, 3.754, 19.158], [-2.4, 10.596, 19.173], [-0.436, 4.716, 19.163], [2.507, 5.683, 19.163], [-4.592, 7.397, 19.241], [0.294, 2.504, 19.242], [-1.656, 8.392, 19.278], [-2.643, 1.534, 19.255], [-2.408, 5.79, 19.837], [-5.374, 4.803, 19.807], [0.535, 6.768, 19.818], [3.435, 7.743, 19.798], [-3.194, 8.127, 21.064], [-6.152, 7.137, 21.039], [-0.267, 9.135, 21.072], [-1.259, 2.28, 21.046]]}}], "notes_on_the_results": {"notes": ["at hole barriers under 0.13 eV the Fermi level is inside r²SCAN's own valence band, whose holes may hold the barrier up", "the search could add or remove atoms at the chemical potentials given, as if from a reservoir, and the interface energy includes what that gained; had the two crystals been their only source, with pure elements left over, the same cells would give 1.43 J/m², or less if those elements reacted in turn"]}, "run_times": ["structure search with the learned potential PET-MAD, 2 runs (164 to 209 atoms): 820 to 1,257 s each on 16 vCPUs (AMD EPYC).", "r²SCAN relaxation in our DFT code, 2 runs (164 to 209 atoms): 259 to 864 s each on 16 vCPUs (AMD EPYC, Intel Xeon).", "r²SCAN single point in our DFT code (209 atoms): 787 s on 60 vCPUs (Intel Xeon).", "r²SCAN single point in our DFT code (164 atoms): 198 s on 16 vCPUs (AMD EPYC)."]}